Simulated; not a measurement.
{"formula": "Mn5Si3", "space_group": "Cmmm", "property": "electric field gradients and quadrupole couplings", "method": {"name": "r²SCAN", "program": "dft", "known_error": "In our tests on 74 crystals, none a known magnet or with a U, 83 quadrupole couplings lay typically 10% from the measured ones, but small ones can be far off, and in four salts with nearly degenerate d orbitals Fe's Mössbauer splittings were mostly 1.6 to 3 times too large."}, "notes": ["The gradients are for atoms at rest. Vzz is the tensor's principal value of largest size. A coupling is the size of eQVzz/h, for the isotope's tabulated quadrupole moment Q (Stone, IAEA, INDC(NDS)-0833, 2021). A site's number counts its element's sites in the structure's order.", "The remaining notes are on the crystal's structure and ground state.", "r²SCAN can give a metal moments that are too large, or that the real one lacks, and can choose the wrong order."], "caution": "Some of these results are doubtful; see the notes after them.", "structure": {"cell": {"a": 6.989, "b": 7.513, "c": 3.664}, "sites": [["Mn", "2a", 0, 0, 0], ["Mn", "4e", 0.25, 0.25, 0], ["Mn", "4h", 0.2793, 0, 0.5], ["Si", "2b", 0.5, 0, 0], ["Si", "4j", 0, 0.2267, 0.5]], "relaxed_in": "r²SCAN", "starting_structure": "a calculated one from the Alexandria database"}, "values": {"sites": {"Mn1": {"Vzz_1e21_V_per_m2": 2.87, "asymmetry": 0.16, "Vzz_axis": "along c", "isotope": "55Mn", "quadrupole_coupling_size_MHz": 22.9, "highest_NQR_line_MHz": 6.84}, "Mn2": {"Vzz_1e21_V_per_m2": -4.0, "asymmetry": 0.95, "Vzz_axis": "at 32° to its shortest bond (to Mn)", "isotope": "55Mn", "quadrupole_coupling_size_MHz": 31.9, "highest_NQR_line_MHz": 8.52}, "Mn3": {"Vzz_1e21_V_per_m2": -4.11, "asymmetry": 0.2, "isotope": "55Mn", "quadrupole_coupling_size_MHz": 32.8, "highest_NQR_line_MHz": 9.77}, "Si1": {"Vzz_1e21_V_per_m2": 4.14, "asymmetry": 0.75}, "Si2": {"Vzz_1e21_V_per_m2": 1.52, "asymmetry": 0.15}}}, "ground_state": {"method": "r²SCAN", "program": "dft", "energy_above_hull_meV_per_atom": 121, "magnetic_order": "antiferromagnetic", "kind_of_order_is_decided_in_this_method": false}, "notes_on_the_results": {"notes": ["By Löwdin's projections, Mn1's d orbitals hold 5.81 electrons, and dxy + dx²−y² − (dxz + dyz)/2 − dz² is +0.06, with z along the axis of Vzz; Mn2's d orbitals hold 5.90 electrons, and dxy + dx²−y² − (dxz + dyz)/2 − dz² is −0.08, with z along the axis of Vzz; Mn3's d orbitals hold 5.98 electrons, and dxy + dx²−y² − (dxz + dyz)/2 − dz² is −0.10, with z along the axis of Vzz. These counts move charge from anions to cations, so they compare only between sites with like neighbours, and to about 0.03 electron. A positive imbalance makes Vzz more positive, but uneven p orbitals, which aren't counted, often outweigh it.", "At Si1 and Si2, a coarser mesh of k-points may change the gradient by up to a quarter, or by 0.04 × 10²¹ V/m² where it is small.", "The gradients are those of the magnetic state, whose order, uneven filling of the orbitals or slight distortion can give a site a gradient or an asymmetry that the structure's symmetry forbids. Where it makes a site's atoms differ, the largest is given. Vzz runs from −4.11 to +3.43 at Mn3. An NQR line leaves out the hyperfine field of that order, which would split it.", "Where the asymmetry is near 1, Vzz's sign and axis say little.", "The remaining notes are on the crystal's structure and ground state.", "The crystal lies 121 meV per atom above another structure of this formula, a measured one (COD 9016260) in space group P6_3/mcm.", "The magnetic order is undecided, since the lowest states are too close to rank with confidence.", "In its magnetic order, a distortion shifts atoms by up to 0.05 Å, which is averaged out in the structure that is given."]}, "run_times": {"this_property": ["r²SCAN single point with electric field gradients, 2 runs (16 atoms, spin-polarised): 1.8 min (450 k-points) and 3.1 min (980 k-points) on 16 vCPUs (AMD EPYC).", "r²SCAN single point (16 atoms, 448 k-points, spin-polarised): 1.8 min on 16 vCPUs (AMD EPYC).", "Together these used 1.8 vCPU-hours."]}}